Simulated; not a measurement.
{"formula": "C21H16O", "space_group": "P-1", "property": "orbital make-up of the electronic states", "method": {"name": "r²SCAN+rVV10, with Löwdin's projections of the states", "program": "our DFT code", "known_error": "In our tests on 61 crystals, our DFT code and VASP agreed within 0.05 eV on a centre and 1 point on a share nine times in ten, but another choice of orbitals often changes a share by 10 to 60% of itself, and typically moves a centre by 0.1 eV, or by 0.3 for an early metal's d and 0.7 for a metal's p."}, "notes": ["Our DFT code projects the states on free atoms' orbitals, made orthogonal by Löwdin's method, and our own script averages over energy, so counts and shares are approximate.", "A shell's centre is the mean energy of the middle 80% of its filled states, over all its element's atoms, and its marks are the means around their 10% and 90% points. Its count includes its share of the bonds, so a formally empty shell has one too.", "Energies are from the valence-band top, and states are counted down to −12 eV. A shell may have gaps between its marks, so its centre is a mean and needn't be a level. Weight in a distant band can pull a mark far out, and the centre too.", "The shares of the highest filled and the lowest empty state are means over any states that are degenerate with them. Those within 0.3 eV can differ, since a flatter band nearby can outweigh that state.", "The rest of the states lies in shells that aren't named, such as most elements' outer s, or in no orbital, as between the atoms.", "The remaining notes are on the crystal's structure and ground state.", "In a crystal of molecules, the gap in r²SCAN+rVV10 was typically 35 to 45% narrower than by G₀W₀ in our tests."], "caution": "Some of these results are doubtful; see the notes after them.", "structure": {"cell": {"a": 5.925, "b": 7.236, "c": 16.762, "alpha": 96.19, "beta": 94.18, "gamma": 96.94}, "sites": [["C", "2i", -0.0083, 0.2424, 0.0405], ["C", "2i", 0.0225, 0.3252, 0.8079], ["C", "2i", 0.0322, 0.8239, 0.3533], ["C", "2i", 0.0558, 0.2074, 0.1819], ["C", "2i", 0.0821, 0.8322, 0.8902], ["C", "2i", 0.1675, 0.2901, 0.677], ["C", "2i", 0.1773, 0.788, 0.223], ["C", "2i", 0.196, 0.3682, 0.7579], ["C", "2i", 0.2066, 0.8619, 0.3037], ["C", "2i", 0.1984, 0.3573, 0.0415], ["C", "2i", 0.2628, 0.3236, 0.1847], ["C", "2i", 0.2757, 0.371, 0.378], ["C", "2i", 0.2844, 0.3145, 0.4548], ["C", "2i", 0.3067, 0.955, 0.8938], ["C", "2i", 0.3284, 0.3954, 0.1146], ["C", "2i", 0.3516, 0.7904, 0.5647], ["C", "2i", 0.3584, 0.7322, 0.6409], ["C", "2i", 0.4026, 0.4903, 0.7891], ["C", "2i", 0.4413, 0.3972, 0.2466], ["C", "2i", 0.4543, 0.3482, 0.3292], ["C", "2i", 0.4698, 0.2324, 0.4835], ["H", "2i", 0.0024, 0.1483, 0.2353], ["H", "2i", 0.0427, 0.386, 0.8703], ["H", "2i", 0.0523, 0.885, 0.4158], ["H", "2i", 0.1173, 0.7907, 0.0154], ["H", "2i", 0.1322, 0.4369, 0.356], ["H", "2i", 0.1474, 0.338, 0.4927], ["H", "2i", 0.2073, 0.8562, 0.5434], ["H", "2i", 0.2541, 0.4159, 0.9883], ["H", "2i", 0.221, 0.7526, 0.6788], ["H", "2i", 0.3035, 0.3195, 0.6386], ["H", "2i", 0.3114, 0.8181, 0.1838], ["H", "2i", 0.2926, 0.0989, 0.9186], ["H", "2i", 0.3653, -0.0405, 0.8337], ["H", "2i", 0.3623, 0.9509, 0.3276], ["H", "2i", 0.4382, 0.9044, 0.9317], ["H", "2i", 0.4776, 0.1872, 0.5431], ["O", "2i", 0.4674, 0.4916, 0.87]], "relaxed_in": "r²SCAN+rVV10", "starting_structure": "a measured one from the Crystallography Open Database"}, "values": {"filled_shells": {"C 2p": {"electrons_per_atom": 2.8, "centre_eV": -5.05, "lower_mark_eV": -9.7, "upper_mark_eV": -1.3}, "H 1s": {"electrons_per_atom": 0.7, "centre_eV": -5.98, "lower_mark_eV": -10.1, "upper_mark_eV": -3.5}, "O 2p": {"electrons_per_atom": 4.1, "centre_eV": -5.78, "lower_mark_eV": -9.5, "upper_mark_eV": -2.4}}, "shares_within_0.3_eV_of_the_valence_band_top_percent": {"C 2p": 97, "O 2p": 2, "the rest": 1}, "shares_within_0.3_eV_of_the_conduction_band_bottom_percent": {"C 2p": 91, "O 2p": 4, "H 1s": 1, "the rest": 5}, "shares_of_the_highest_filled_state_percent": {"C 2p": 98, "O 2p": 1, "the rest": 1}, "shares_of_the_lowest_empty_state_percent": {"C 2p": 92, "O 2p": 3, "the rest": 4}}, "ground_state": {"method": "r²SCAN+rVV10", "program": "our DFT code", "energy_above_hull_meV_per_atom": 170, "magnetic_order": "none"}, "notes_on_the_results": {"notes": ["What a shell has below the lowest energy that is counted, as in the 2s bands of N, O and F, is left out, so its count can be short. That limit may run through a band here, so the marks and centres of H 1s may depend on it.", "The remaining notes are on the crystal's structure and ground state.", "Its volume ends 8% smaller than in the measured structure from which it began. The calculation leaves out thermal and zero-point expansion."]}, "run_times": {"this_property": ["Our DFT code, r²SCAN+rVV10 single point with density of states (76 atoms, 60 k-points, 320-point k-mesh for the density of states): 3.5 min on 16 vCPUs (AMD EPYC)."]}}